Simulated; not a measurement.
{"formula": "Sc6C3S", "space_group": "P2_1/m", "property": "magnetic ground state among collinear orders", "method": {"name": "r²SCAN", "program": "dft", "known_error": "On metals with no moment on V to Ni or in an f shell in our tests, it told rightly whether a magnet has a net moment or is an antiferromagnet in 4 of 7, gave moments to 7 of 18 that have no magnetic order, and made weak magnets' moments several times too large. Its competing phases and elements may have used any of our builds. Put on one zero, their energies agreed within 0.13 meV per atom in nine of ten, but about one magnetic run in fifty ended in another state."}, "notes": ["The moments are spins alone, and a site's is that within a sphere whose radius is about 0.4 of its atom's shortest bond.", "A label such as Sc2 counts that element's sites, in the structure's order.", "r²SCAN can give a metal moments that are too large, or that the real one lacks, and can choose the wrong order."], "caution": "Some of these results are doubtful; see the notes after them.", "structure": {"cell": {"a": 9.364, "b": 3.368, "c": 11.471, "beta": 113.8}, "sites": [["Sc", "2e", 0.0667, 0.25, 0.3883], ["Sc", "2e", 0.2529, 0.25, 0.7757], ["Sc", "2e", 0.4148, 0.25, 0.0694], ["Sc", "2e", 0.4358, 0.25, 0.5776], ["Sc", "2e", 0.7616, 0.25, 0.7544], ["Sc", "2e", 0.9155, 0.25, 0.0923], ["C", "2e", 0.0019, 0.25, 0.755], ["C", "2e", 0.3803, 0.25, 0.3701], ["C", "2e", 0.6643, 0.25, 0.0776], ["S", "2e", 0.7956, 0.25, 0.4175]], "relaxed_in": "r²SCAN", "starting_structure": "a calculated one from the Alexandria database"}, "values": {"magnetic_order": "ferromagnetic", "kind_of_order_is_decided_in_this_method": false, "net_moment_μB_per_formula_unit": 0.85, "magnetisation_T": 0.06, "site_moments_μB": {"Sc2": 0.05, "Sc3": 0.1, "Sc4": 0.04}, "spin_polarisation_at_fermi_level_percent": -12, "list_of_orders": [{"order": "parallel spins", "energy_meV_per_magnetic_atom": 0}, {"order": "no moments", "energy_meV_per_magnetic_atom": 140}]}, "ground_state": {"method": "r²SCAN", "program": "dft", "energy_above_hull_meV_per_atom": 71}, "notes_on_the_results": {"notes": ["By their coarse meshes of k-points, the list's energies can be several meV off.", "The polarisation is averaged over about 0.1 eV, and is negative since it favours the minority spin.", "The magnetic order is undecided, since a rougher run with opposed spins, which are slight within the atomic spheres, ended near or below parallel spins and wasn't followed up. The values are for the lowest of the other states.", "No state is clearly lower than this one, of those found from seven collinear starts. The list's distances and energies, per magnetic atom, are from rougher runs with fewer k-points, on the structure relaxed from parallel spins. With the two compared states relaxed and with the full k-points, the best other state lies 119 meV per magnetic atom higher. Most of the moment lies outside the spheres of the atoms that count as magnetic, so these energies aren't couplings between those atoms' spins. One rougher run, whose opposed spins are slight within the atomic spheres, ended 1.0 meV per magnetic atom above parallel spins, and isn't counted among the other states. So parallel spins may lead by less or not at all. The atoms that count as magnetic here are 1/6 of the Sc."]}}